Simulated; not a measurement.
{"formula": "EuIn2As2", "space_group": "P6_3/mmc", "property": "the elastic constants, and the bulk, shear and Young's moduli, in a hybrid", "method": {"name": "small strains in a hybrid, starting from the crystal as relaxed in r²SCANh", "program": "dft", "run_in": "r²SCANh", "as_run": ["The DFT code strained the relaxed crystal in r²SCANh. Its stresses aren't corrected for its coarse k-mesh, since r²SCAN's gap is so narrow that a strain may close it."], "in_general": "The crystal is strained slightly along each independent direction, in the hybrid that relaxed it and its own magnetic order. Each cell's atoms are relaxed on a coarse k-mesh, and r²SCAN's change of stress on a fine one corrects for that, except in a magnetic or correlated insulator, or where a strain nearly closes r²SCAN's gap. The moduli are Hill's means at 0 K. The DFT code relaxes the crystal and each strained cell's atoms, and gives the stresses. Our own scripts combine them and fit the constants."}, "caution": "Some of these results are doubtful; see the notes after them.", "structure": {"cell": {"a": 4.23, "c": 17.944}, "sites": [["Eu", "2a", 0, 0, 0], ["In", "4f", "1/3", "2/3", 0.1723], ["As", "4f", "1/3", "2/3", 0.6071]], "relaxed_in": "r²SCANh", "starting_structure": "a measured one from the Crystallography Open Database"}, "values": {"bulk_modulus_in_GPa": 49, "shear_modulus_in_GPa": 33, "Young's_modulus_in_GPa": 81}, "notes_on_the_results": {"notes": ["The DFT code strained the relaxed crystal in r²SCANh. Its stresses aren't corrected for its coarse k-mesh, since r²SCAN's gap is so narrow that a strain may close it.", "Elastic constants in GPa (atoms relaxed under strains of about 1%, x along a and y in the plane of a and b): C₁₁ = 92.7, C₁₂ = 20.7, C₁₃ = 31.2, C₃₃ = 93.5, C₄₄ = 32.3.", "A polycrystal, by Hill's mean: bulk modulus 49.4 GPa, shear modulus 33.1 GPa, Young's modulus 81.1 GPa, Poisson's ratio 0.23."]}, "run_times": {"this_calculation": ["r²SCAN relaxation in a fixed cell for the elastic constants, 5 runs (10 atoms, 784 k-points, spin-polarised): from 2.2 min to 17 min (both of those: 5 steps) on 16 vCPUs, summing to 46 min.", "r²SCANh relaxation in a fixed cell for the elastic constants, 5 runs (10 atoms, 50 k-points, spin-polarised): from 2.0 min (3 steps) to 3.6 min (4 steps) on 16 vCPUs, summing to 15 min.", "Together these used 16 vCPU-hours."]}}